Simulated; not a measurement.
{"formula": "Cs2EuI4", "space_group": "I4/mmm", "property": "effective masses", "method": {"name": "r²SCAN+rVV10 without spin–orbit coupling or phonons, as the bare bands' conductivity masses, averaged over each edge's carriers at 300 K", "program": "The DFT code and BoltzTraP2 26.3.1", "known_error": "We have no test on magnets or on bands as narrow as its holes', whose masses depend strongly on the functional, and whose real carriers often hop as small polarons."}, "notes": ["A carrier's mass is the harmonic mean over directions.", "The distance to the next band is the least at one k-point, among the states within 0.1 eV of the edge.", "A density-of-states mass is that of one band with both spins which would hold as many carriers.", "Spin–orbit coupling on its heavy atoms can change the masses markedly.", "The moments are held in their order, which a real crystal may have lost at 300 K. Another order, even of nearly the same energy, can halve or double a heavy mass.", "Values are capped at 50 mₑ. A heavier mass is only rough, and the interpolation's noise can make it far too light.", "r²SCAN+rVV10 puts europium's filled 4f states too high, so the holes here may be theirs where a real crystal's aren't.", "The remaining notes are on the crystal's structure and ground state.", "r²SCAN can make the volume of a compound of divalent Eu 5% too small.", "r²SCAN puts europium's filled 4f states too high, so the real gap may be much wider than r²SCAN's.", "With spin–orbit coupling a gap in r²SCAN+rVV10 is usually too narrow, so it needn't be nearer the real one than the gap without.", "r²SCAN+rVV10 can choose the wrong magnetic order, or give one to a crystal that really has none."], "caution": "Some of these results are doubtful; see the notes after them.", "values": {"electron_mass_mₑ": 0.5, "electron_masses_by_direction_mₑ": {"in the ab plane": 0.34, "along c": "over 50"}, "electron_density_of_states_mass_mₑ": 0.75, "effective_density_of_conduction_states_at_300_K_per_cm3": 1.6e+19, "conduction_bottom_at": "Γ", "distance_to_the_next_conduction_band_of_its_spin_eV": 0.49, "distance_to_the_conduction_bottom_of_the_other_spin_eV": 0.52, "hole_mass_mₑ": 31, "hole_masses_by_direction_mₑ": {"in the ab plane": 21, "along c": "over 50"}, "hole_density_of_states_mass_mₑ": 17, "effective_density_of_valence_states_at_300_K_per_cm3": 1.7e+21, "valence_top_at": "Γ", "distance_to_the_next_valence_band_of_its_spin_eV": 0.0, "distance_to_the_valence_top_of_the_other_spin_eV": 2.76}, "structure": {"cell": {"a": 6.237, "c": 19.141}, "sites": [["Cs", "4e", 0, 0, 0.3626], ["Eu", "2a", 0, 0, 0], ["I", "4c", 0, 0.5, 0], ["I", "4e", 0, 0, 0.1671]], "relaxed_in": "r²SCAN+rVV10", "starting_structure": "a calculated one, made by putting other elements into a structure from the Materials Project or the Crystallography Open Database and relaxing it with the learned potential PET-OMat"}, "ground_state": {"method": "r²SCAN+rVV10", "program": "dft", "energy_above_hull_meV_per_atom": 47, "magnetic_order": "ferromagnetic", "kind_of_order_is_decided_in_this_method": false}, "notes_on_the_results": {"notes": ["Electrons, whose edge lies at Γ: 0.34 mₑ in the ab plane and 410 along c, with a harmonic mean of 0.50. Their density-of-states mass, that of one band with both spins which would hold as many carriers as all their valleys do, is 0.75 mₑ. At the edge's own wavevector, the next band of its spin lies 0.55 eV higher. Among the states within 0.1 eV of the edge, that vertical distance falls to about 0.49 eV. The other spin's edge lies about 0.52 eV higher.", "Holes, whose edge lies at Γ: 20.7 mₑ in the ab plane and 980 along c, with a harmonic mean of 30.7. Their density-of-states mass, that of one band with both spins which would hold as many carriers as all their valleys do, is 16.6 mₑ. At the edge's own wavevector, the next band of its spin lies 0.01 eV lower. Among the states within 0.1 eV of the edge, that vertical distance falls to zero. The other spin's edge lies about 2.76 eV lower.", "The gap of these bands, 0.99 eV, is well under HSE06's, 3.01, so their edges may be other states than the real ones, or have other shapes.", "The remaining notes are on the crystal's structure and ground state.", "The magnetic order is undecided, since the lowest states are too close to rank with confidence.", "The gap depends on the order: in r²SCAN+rVV10 and on the same k-points, another state, with opposed spins and no net moment, has a gap that is 0.25 eV wider."]}, "run_times": {"this_property": ["r²SCAN+rVV10 single point with band energies, 6 runs (7 atoms, 128 k-points, spin-polarised): from 10 s (bands at 20 k-points) to 55 s (bands at 320 k-points) on 16 vCPUs (Intel Xeon), summing to 3.4 min.", "BoltzTraP2, band interpolation and Boltzmann transport (7 atoms, 8 bands, 272 irreducible k-points): 7 s on 4 vCPUs (AMD EPYC).", "Together these used 55 vCPU-minutes."]}}